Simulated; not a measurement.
{"formula": "Y2Ni3GaGe4", "space_group": "P-4m2", "property": "Bader charges", "method": {"name": "r²SCAN, with Bader's analysis of the density", "program": "our DFT code", "known_error": "In our tests on over 100 crystals, our DFT code's and VASP's mean charges of an element differed by 0.01 e in the median, and by about 0.3 e at most, in perchlorates, where our DFT code's match a calculation with all the electrons."}, "notes": ["Sites are numbered by element in the order of the structure's list, and are given only where an element's atoms differ by 0.05 e or more.", "A Bader charge is not an oxidation state: in a salt it's usually smaller, and in an alloy it also counts how the atoms share the space.", "Our own script averages the atoms' charges, and gives any maximum of the density on a bond between two like atoms of a non-metal or metalloid to those atoms.", "Electrons between the atoms, as in an electride, count as an atom's unless the density has a maximum there."], "values": {"mean_charges_e": {"Y": 1.72, "Ni": -0.54, "Ga": 0.14, "Ge": -0.49}, "charges_of_unlike_sites_e": {"Ni1": -0.34, "Ni2": -0.64, "Ge1": -0.23, "Ge2": -0.22, "Ge3": -0.75}, "mean_basin_volumes_Å3": {"Y": 15.2, "Ni": 14.8, "Ga": 15.5, "Ge": 18.3}}, "structure": {"cell": {"a": 4.016, "c": 10.121}, "sites": [["Y", "2g", 0, 0.5, 0.2597], ["Ni", "1a", 0, 0, 0], ["Ni", "2g", 0, 0.5, 0.624], ["Ga", "1b", 0.5, 0.5, 0], ["Ge", "1c", 0.5, 0.5, 0.5], ["Ge", "1d", 0, 0, 0.5], ["Ge", "2g", 0, 0.5, 0.8523]], "relaxed_in": "r²SCAN", "starting_structure": "a calculated one from the Alexandria database"}, "ground_state": {"method": "r²SCAN", "program": "our DFT code", "energy_above_hull_meV_per_atom": 29, "magnetic_order": "none"}, "run_times": {"this_property": ["Our DFT code, r²SCAN single point with Bader charges (10 atoms, 576 k-points): 64 s on 4 vCPUs (AMD EPYC)."]}}